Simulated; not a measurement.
{"material": "amorphous Sb₃₄As₂₂Se₄₄", "family": "infrared chalcogenide glasses", "design": {"base": "Se", "second": "Sb", "second_percent": 34, "third": "As", "third_percent": 22, "fourth": null, "fourth_percent": 0}, "nominal_atomic_percent": {"As": 22.0, "Sb": 34.0, "Se": 44.0}, "method": "One cell of this glass, which learned potentials quenched from the melt and DFT then relaxed. One cell's values scatter about the glass's. The melts were cooled under a load, which was chosen to bring six trial glasses near their measured densities. So fast a quench leaves more disorder than a real glass has, and the composition may really crystallise or unmix. VASP then calculated the cells in r²SCAN+rVV10 at one k-point, without spin. A cell counts as relaxed if no force is over 0.15 eV/Å. A learned potential proposes how the ions follow a strain or a field, and directions in which it slides are pinned. That can leave one cell's modulus a fifth too high. The moduli are Voigt's averages, an upper bound. Neighbours are counted within 0.4 Å of the sum of their covalent radii but not across four-membered rings, and their means are over the atoms. The mean bond length averages each kind of bond's median. The formation energy is from the elements' crystals and molecules, whose runs had their own cutoff and k-meshes, with no correction. The electrons' responses are plain r²SCAN's. The spectrum is of independent electrons on a finer mesh, with the empty bands raised by HSE06's shift. Tauc's line is fitted where α is 100,000 to 400,000 per cm. The index is at 1550 nm, from that spectrum alone. The index leaves out the defects' absorption, below the Tauc gap or under 0.25 eV in r²SCAN. A nearly gapless cell's index can be a fifth from the others'.", "check_against_measurements": {"summary": "Against measurements on chalcogenide films and glasses, this method's mean error, and its root-mean-square error in a change, were: density 3% low and 4% (32 cases, and 1 with no value); Young's modulus 14% low and 20% (32 cases); index 7% high and 11% (18 cases); dielectric constant κ 4% high and 24% (8 cases, and 2 with no value); Tauc gap 22% low and 29% (27 cases). Over amorphous materials of all sorts, they were 1% high and 2% for 50 bond lengths, and 1% high and 13% for 53 coordination numbers. Between like materials the Tauc gap did no better than predicting no change. There were too few cases to judge dielectric constant κ. No formation energy or thermal conductivity was compared.", "properties": {"density": {"bar": "met", "least_change_taken_as_resolved": "10%"}, "Young's modulus": {"bar": "missed, with an error in a change of 20%, against a bar of 13% and 44% for predicting no change", "least_change_taken_as_resolved": "22%"}, "refractive index": {"bar": "missed, with an error in a change of 11%, against a bar of 3.5% and 22% for predicting no change", "least_change_taken_as_resolved": "13%"}, "mean bond length": {"bar": "missed, with an error in a change of 2.7% among films, against a bar of 2% and 22% for predicting no change", "least_change_taken_as_resolved": "4%"}, "mean coordination number": {"bar": "missed, with an error in a change of 13% (15% among films), against a bar of 10% and 69% for predicting no change", "least_change_taken_as_resolved": "17%"}}, "failed": {"Tauc gap, between like materials": "an error in a change of 29%, against a bar of 9% and 24% for predicting no change"}}, "atoms_in_the_cell": {"As": 22, "Sb": 34, "Se": 44}, "density_g_per_cm3": 5.115, "youngs_modulus_gpa": 16.391, "mean_coordination": 2.68, "mean_bond_length_angstrom": 2.617, "formation_energy_ev_per_atom": -0.078, "refractive_index": 3.585, "tauc_gap_ev": 1.024, "bulk_modulus_gpa": 15.615, "shear_modulus_gpa": 6.185, "hse06_gap_between_levels_at_gamma_ev": 1.199, "failures": ["It gave no response to a field. Its Born charges missed their sum rule by over 0.1 e an atom, as a stalled run's can, and it is left out."], "structure_from_the_learned_potential": {"cubic_cell_side_angstrom": 14.306, "positions_angstrom": {"As": [[3.495, 1.521, 1.624], [13.635, 3.23, 3.827], [12.989, 8.913, 9.91], [10.656, 11.779, 11.075], [11.039, 9.9, 7.923], [1.768, 12.309, 2.315], [0.285, 4.706, 2.208], [5.705, 8.098, 14.087], [6.314, 0.928, 7.301], [6.234, 11.714, 0.405], [9.002, 12.556, 12.788], [13.797, 11.816, 1.539], [11.222, 3.455, 4.087], [9.188, 10.7, 9.41], [11.282, 7.591, 8.647], [13.503, 13.423, 14.0], [11.745, 1.376, 5.358], [8.015, 8.848, 13.671], [9.609, 0.215, 5.19], [5.05, 2.392, 11.875], [14.15, 12.304, 10.684], [7.211, 10.892, 12.552]], "Sb": [[2.65, 8.198, 9.09], [0.428, 7.398, 2.578], [3.555, 4.325, 10.054], [14.179, 8.914, 13.569], [6.232, 6.831, 2.143], [8.029, 7.283, 5.646], [10.723, 2.074, 0.152], [1.333, 0.589, 2.953], [13.269, 4.938, 14.138], [2.561, 1.702, 12.962], [3.0, 4.176, 1.691], [3.453, 11.245, 10.987], [6.554, 0.505, 13.005], [7.948, 2.221, 5.571], [4.556, 5.692, 6.307], [10.569, 11.393, 0.332], [1.063, 1.898, 10.396], [5.924, 9.884, 7.37], [10.909, 5.556, 5.791], [9.44, 7.653, 10.583], [6.351, 4.634, 12.633], [11.088, 8.787, 3.767], [7.457, 1.501, 9.64], [10.781, 4.013, 10.913], [0.537, 4.309, 5.998], [5.172, 1.34, 3.758], [3.236, 1.776, 6.928], [13.774, 6.888, 11.526], [1.754, 12.185, 8.781], [11.503, 2.196, 7.947], [13.058, 11.484, 5.081], [4.251, 9.644, 3.881], [8.879, 13.965, 2.614], [9.427, 12.694, 7.482]], "Se": [[10.948, 4.501, 0.95], [11.263, 9.904, 12.578], [5.384, 9.885, 9.927], [0.021, 1.134, 0.676], [9.633, 9.858, 5.917], [9.774, 0.245, 9.292], [8.488, 5.325, 10.06], [12.895, 12.954, 7.089], [3.524, 14.154, 5.147], [6.809, 9.333, 4.274], [2.223, 8.965, 11.586], [4.526, 10.03, 0.584], [3.28, 3.704, 4.909], [5.409, 4.099, 8.215], [6.83, 12.935, 7.115], [1.831, 7.569, 0.373], [8.454, 1.981, 1.652], [12.556, 7.838, 1.177], [12.685, 4.676, 7.599], [1.705, 5.77, 8.873], [13.374, 0.219, 10.41], [8.809, 9.848, 1.43], [9.172, 2.618, 12.424], [0.362, 9.175, 8.176], [3.818, 7.144, 3.258], [6.52, 13.612, 10.682], [12.588, 13.179, 3.134], [4.589, 6.197, 11.503], [9.243, 3.475, 7.482], [9.559, 6.756, 3.29], [6.446, 13.378, 3.246], [12.778, 7.365, 5.159], [5.782, 4.474, 0.97], [4.626, 13.312, 13.904], [6.638, 5.158, 4.864], [1.105, 12.606, 12.758], [3.521, 9.55, 6.431], [6.506, 7.448, 7.958], [1.369, 11.362, 4.468], [11.212, 6.407, 12.219], [2.088, 4.18, 13.506], [12.915, 2.935, 12.481], [2.907, 0.222, 9.503], [0.609, 1.893, 6.922]]}}, "structure_relaxed_by_dft": {"cubic_cell_side_angstrom": 14.434, "positions_angstrom": {"As": [[3.66, 1.51, 1.672], [13.7, 3.228, 3.837], [13.104, 9.011, 10.004], [10.723, 11.823, 11.055], [11.102, 9.92, 7.925], [1.779, 12.457, 2.441], [0.361, 4.684, 2.239], [5.892, 8.114, 14.338], [6.439, 0.982, 7.331], [6.287, 11.799, 0.273], [9.043, 12.625, 12.749], [13.92, 12.017, 1.649], [11.28, 3.529, 4.109], [9.256, 10.721, 9.406], [11.398, 7.634, 8.784], [13.691, 13.602, 14.207], [11.804, 1.378, 5.346], [8.186, 8.926, 13.88], [9.64, 0.251, 5.239], [5.029, 2.361, 11.917], [14.26, 12.403, 10.927], [7.306, 10.878, 12.617]], "Sb": [[2.58, 8.207, 9.102], [0.424, 7.369, 2.651], [3.477, 4.401, 10.216], [14.244, 9.009, 13.78], [6.318, 6.857, 2.31], [8.07, 7.319, 5.818], [10.952, 2.085, 0.108], [1.484, 0.644, 3.034], [13.506, 4.993, 14.276], [2.585, 1.593, 13.095], [3.147, 4.16, 1.726], [3.348, 11.254, 11.094], [6.572, 0.48, 13.009], [8.072, 2.32, 5.624], [4.485, 5.751, 6.411], [10.658, 11.56, 0.205], [1.017, 1.9, 10.593], [5.873, 10.037, 7.427], [10.959, 5.58, 5.867], [9.552, 7.706, 10.76], [6.319, 4.585, 12.747], [11.126, 8.838, 3.797], [7.649, 1.492, 9.653], [10.899, 4.099, 11.017], [0.487, 4.323, 5.988], [5.298, 1.419, 3.811], [3.307, 1.815, 7.01], [13.909, 7.018, 11.649], [1.664, 12.351, 8.94], [11.672, 2.119, 7.956], [13.081, 11.785, 5.147], [4.289, 9.675, 3.889], [9.009, 14.127, 2.622], [9.519, 12.752, 7.446]], "Se": [[11.189, 4.499, 0.964], [11.334, 9.986, 12.641], [5.365, 10.118, 9.997], [0.146, 1.188, 0.699], [9.616, 9.862, 5.981], [9.918, 0.173, 9.26], [8.575, 5.411, 10.187], [12.919, 13.175, 7.215], [3.626, 14.327, 5.146], [6.848, 9.272, 4.212], [2.154, 8.91, 11.603], [4.593, 10.073, 0.477], [3.345, 3.694, 5.016], [5.309, 4.186, 8.358], [6.905, 13.118, 7.055], [1.822, 7.74, 0.453], [8.703, 2.015, 1.61], [12.662, 7.857, 1.205], [12.787, 4.649, 7.578], [1.621, 5.794, 8.999], [13.469, 0.184, 10.686], [8.964, 10.077, 1.456], [9.346, 2.699, 12.565], [0.326, 9.252, 8.229], [3.813, 7.171, 3.29], [6.621, 13.765, 10.648], [12.748, 13.499, 3.167], [4.582, 6.236, 11.667], [9.416, 3.461, 7.589], [9.6, 6.832, 3.321], [6.523, 13.621, 3.065], [12.811, 7.402, 5.199], [5.877, 4.514, 0.982], [4.649, 13.334, 13.777], [6.602, 5.188, 5.042], [1.153, 12.7, 12.977], [3.498, 9.722, 6.424], [6.491, 7.591, 8.009], [1.293, 11.612, 4.627], [11.35, 6.451, 12.348], [2.161, 4.085, 13.7], [13.108, 3.051, 12.556], [2.861, 0.211, 9.621], [0.672, 1.949, 7.031]]}}, "run_times": ["melt and quench on a learned NEP in LAMMPS, and an anneal on PET-MAD-S 1.6, 6 runs (100 atoms): 1,034 to 1,379 s each on 4 vCPUs (AMD EPYC).", "r²SCAN+rVV10 relaxation in VASP, 6 runs (100 atoms): 827 to 1,968 s each on 16 vCPUs (AMD EPYC).", "r²SCAN response to a field in VASP, 3 runs (100 atoms): 1,358 to 3,159 s each on 16 vCPUs (AMD EPYC, Intel Xeon).", "r²SCAN+rVV10 elastic constants in VASP, 6 runs (100 atoms): 671 to 1,204 s each on 16 vCPUs (AMD EPYC).", "HSE06 levels in VASP, 4 runs (100 atoms): 202 to 236 s each on 16 vCPUs (AMD EPYC).", "r²SCAN optical spectrum in VASP, 4 runs (100 atoms): 449 to 767 s each on 16 vCPUs (AMD EPYC).", "r²SCAN+rVV10 force constants in VASP, 2 runs (100 atoms): 473 to 600 s each on 16 vCPUs (AMD EPYC).", "r²SCAN response to a field in VASP, with no result: 5,511 s on 16 vCPUs (AMD EPYC)."]}